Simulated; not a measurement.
{"defect": "interstitial H", "place": "0.1 Å into the GaN from interface 2, the N face, (000-1), of GaN under HfO₂", "stack": "HfO₂ on GaN(0001)", "series": ["interstitial H in a stack of HfO₂ on GaN(0001), by its depth at interface 2, the N face, (000-1), of GaN under HfO₂"], "model": "The clean cell has 263 atoms and is 11.5 × 11.5 Å in the plane. It repeats 13 Å of GaN and 10 Å of amorphous HfO₂, with no vacuum. The cell is a periodic stack of 13 Å of GaN(0001), at its own r²SCAN lattice in the plane, and 10 Å of amorphous HfO₂, of about 9.7 g/cm³. The channel's two faces have 14 Ga–O, 12 N–Hf, 3 N–H and 1 Ga–H bonds. The film has just enough oxygen to close every shell. The learned potentials NEP89 and PET-MAD melted the film and cooled it over about 110 ps, with restraints that kept the faces' chosen bonds, the layers and a small dipole, and kept it from crystallising. It was chosen from several such quenches for a clean gap and a weak field in the channel, in r²SCAN. r²SCAN made and undid 12 defects in it, to let it settle, and relaxed its atoms and its period. A real interface has many local structures, and this is only one model.", "method": "Plane-wave PAW DFT in our DFT code, with waves that fade out about a cutoff of 510 eV and end at 561, the one k-point (¼, ¼, ¼) and 0.01 eV of Gaussian smearing. The meta-GGA r²SCAN and the screened hybrid HSE06 each relaxed all the atoms, at a fixed lattice. The learned potential PET-MAD, which knows no charge, relaxed 70 starts near this site and proposed 24 forms. Rough neutral single points, and then the relaxed states' orbitals, suggested which charges could be stable with the Fermi level between about -0.7 and 4.8 eV on HSE06's scale below. No charge past ±4 was tried, nor past ±2 in a cell that differs from the clean one only by an O atom or an added H. r²SCAN relaxed the likeliest forms, and some that were built by rule, with the charge +1, 0 or −1. In each charge that it held, it also relaxed any new form among the lowest two that another learned potential found from those forms and 32 or more distortions. That search had two rounds, whose starts and forms are counted together, repeats included. The second had more and other distortions, and handed up to twice as many forms to r²SCAN. HSE06 relaxed the lowest of them and further starts, with the charge +1, 0 or −1. Each charge's lowest state was then solved again, in every functional, with a free spin and a search for lower electronic states. A charge counts only if it stays at the defect. Its periodic images are removed by this study's own solution of Komsa and Pasquarello's model, with a Gaussian charge and a fitted dipole between layers of calculated permittivity, lined up at the far atoms. As a check, HSE06 relaxed each state again in a cell of twice the area, without that search. A layer's band edges are calculated apart, in the same functional on a k-mesh, and lined up by the potential at its inner atoms. They are the bulk material's, and lack a thin layer's confinement, though a monolayer's are those of the lone sheet. A crystal's have r²SCAN's shift from spin–orbit coupling, which nothing else has, and a glass's lie in the tails of its bands. No energy has vibrations or temperature.", "known_errors": "Against 10 measured levels of dangling bonds at Si and SiC under SiO₂, HSE06 was 0.58 eV off on average (28% of the gap). That failed our check, as it did no better between like cases than predicting no change. On Si its +1/0 levels were on average 0.31 eV too low (28%), and its 0/−1 levels 0.13 eV too high (12%). On the hollow site, which was tried afterwards, its +1/0 level was 0.43 eV too low (13%), and its 0/−1 level 0.92 eV too high (28%). Against 46 measured levels of main-group defects in bulk crystals, placed in the middle of such stacks' channels, HSE06 gave a value for 43, and was 0.13 eV off on average (7% of the gap). That missed our marks, but beat predicting no change between like cases. Against 24 measured levels of transition metals placed likewise, HSE06 was 0.18 eV off on average (13% of the gap). That passed our check. Against 9 measured levels in insulators, which are less surely assigned, HSE06 gave a value for 7, and was 0.54 eV off on average (8% of the insulator's calculated gap), mostly too low. That missed our marks, but beat predicting no change between like cases. Against 36 measured valence offsets at insulators, HSE06 was 0.73 eV off on average (36% of their size), mostly too low. That missed our marks, but beat predicting no change between like cases. HSE06's isotropic hyperfine couplings were a median of 22% from 9 measured ones. That missed our marks, but beat predicting no change between like cases. This stack's HSE06 barrier for holes from GaN into amorphous HfO₂, at its (0001) face, is 0.45 eV (75%) over the median of 5 laboratories' measurements, which span 1.1 eV. This stack's HSE06 barrier for holes from GaN into amorphous HfO₂, at its (000-1) face, is 0.71 eV (51%) under one laboratory's measurement. A 4×4 k-mesh moved r²SCAN's formation energies of seven defects by up to 0.03 eV (about 1%) in a stack on Si that is 12 Å wide, and a Si vacancy's by 0.18 eV (about 5%) in one of 11 Å. The search for forms had one round unless the method says two, and it can miss a lower one, above all in a glass. After one round, a harder search put some charge over 0.1 eV lower in r²SCAN in 18 of 70 random defects, by 0.55 eV on average (19% of those formation energies) and up to 1.3. After two, a third round did so in 8 of 50 others, by 0.47 eV on average (23% of those formation energies) and up to 1.0. A state with fewer than two unpaired electrons had our DFT code's light search for lower electronic states, and its standard one lowered none of 180 such states. In 139 defects, VASP's r²SCAN levels on the same structures differed by 0.02 eV on average (0.8% of the first layer's HSE06 gap).", "notes": ["In HSE06's charge 0 the H is no atom or hydride, but still a proton on an anion, and each electron beyond charge +1 lies on the stack's own atoms beside it.", "At a level outside the gap of GaN, one of the two charges would in time give its carrier to those bands. It stays at the defect here, since this thin cell's gap is wider or its own atoms hold it."], "conventions": "Edges, levels and orbitals count from each functional's own valence edge of GaN, where that layer comes nearest to the defect. A formation energy has the Fermi level there, and exchanges atoms with H₂ molecules. Atoms keep their numbers in the clean stack. The near atoms' places count from the defect's centre, with z across the layers. Each is at its periodic image nearest that, so a bond may cross the cell's edge. An IAO charge is an atom's charge in our DFT code's intrinsic atomic orbitals. A distortion includes any shift of whole layers against each other, which so small a cell can exaggerate.", "band_edges_eV": {"HSE06": {"GaN": {"valence": 0.0, "conduction": 3.21}, "amorphous HfO₂": {"valence": -0.69, "conduction": 4.87}}, "HISS": {"GaN": {"valence": 0.0, "conduction": 4.06}, "amorphous HfO₂": {"valence": -0.84, "conduction": 5.52}}, "TASK": {"GaN": {"valence": 0.0, "conduction": 3.11}, "amorphous HfO₂": {"valence": -0.56, "conduction": 4.76}}, "r²SCAN": {"GaN": {"valence": 0.0, "conduction": 2.36}, "amorphous HfO₂": {"valence": -0.5, "conduction": 3.95}}, "G₀W₀ from HSE06, in the bulk crystal, on HSE06's scale, with no like correction to the defect's levels": {"known_error": "G₀W₀'s edges aren't shown to be better than the hybrids'.", "GaN": {"valence": -0.8, "conduction": 3.11}}}, "lowest held charges as the Fermi level rises through the gap of GaN": {"HSE06": ["+1", "−1"], "HISS": ["+1", "−1"], "TASK": ["+1", "−1"], "r²SCAN": ["+1", "−1"]}, "charge_transition_levels": [{"charges": "+1/0", "eV": {"HSE06": 3.83, "HISS": 4.34, "TASK": 3.42, "r²SCAN": 3.16}, "against GaN": {"over the conduction edge": ["HSE06", "HISS", "TASK", "r²SCAN"]}, "in_HSE06": {"both_charges_can_be_the_lowest": false, "that without the shift of the whole GaN against the rest": 13.4, "note": "The two charges differ in their bonds, so the distortion and any relaxation energy include that rebonding, which may have a barrier.", "from the edges of GaN, eV": {"over_valence": 3.83, "under_conduction": -0.62}, "from the edges of amorphous HfO₂, eV": {"over_valence": 4.52, "under_conduction": 1.04}, "at the fixed atoms of charge 0": {"vertical_level_eV": 2.25, "relaxation_energy_eV": 1.58}, "eV in a cell of twice the area": 3.81}}, {"charges": "+1/−1", "eV": {"HSE06": 2.92, "HISS": 3.37, "TASK": 2.47, "r²SCAN": 2.27}, "against GaN": {"in the gap": ["HSE06", "HISS", "TASK", "r²SCAN"]}, "in_HSE06": {"both_charges_can_be_the_lowest": true, "mass_weighted_distortion_angstrom_root_u": 16.7, "that without the shift of the whole GaN against the rest": 14.3, "note": "The two charges differ in their bonds, so the distortion and any relaxation energy include that rebonding, which may have a barrier.", "from the edges of GaN, eV": {"over_valence": 2.92, "under_conduction": 0.3}, "from the edges of amorphous HfO₂, eV": {"over_valence": 3.6, "under_conduction": 1.95}, "eV in a cell of twice the area": 2.89}}, {"charges": "0/−1", "eV": {"HSE06": 2.0, "HISS": 2.4, "TASK": 1.52, "r²SCAN": 1.37}, "against GaN": {"in the gap": ["HSE06", "HISS", "TASK", "r²SCAN"]}, "in_HSE06": {"both_charges_can_be_the_lowest": false, "mass_weighted_distortion_angstrom_root_u": 8.0, "note": "The two charges differ in their bonds, so the distortion and any relaxation energy include that rebonding, which may have a barrier.", "from the edges of GaN, eV": {"over_valence": 2.0, "under_conduction": 1.21}, "from the edges of amorphous HfO₂, eV": {"over_valence": 2.69, "under_conduction": 2.87}, "at the fixed atoms of charge −1": {"vertical_level_eV": -0.13, "relaxation_energy_eV": 2.13}, "eV in a cell of twice the area": 1.96}}], "U = E(q+1) + E(q−1) − 2E(q), in eV, by q": {"0": {"HSE06": -1.83, "HISS": -1.93, "TASK": -1.89, "r²SCAN": -1.79}}, "agreement_of_the_functionals": {"formation_energies_of_one_sign": "3 of 3"}, "run_times": ["r²SCAN relaxation in our DFT code (263 atoms): 176 s on 16 vCPUs (AMD EPYC).", "search of the defect's forms with the learned potential PET-MAD, 2 runs (264 atoms): 223 to 505 s each on 16 vCPUs (AMD EPYC, Intel Xeon).", "r²SCAN single point with a search for lower states in our DFT code (263 atoms): 182 s on 32 vCPUs (AMD EPYC).", "r²SCAN rough single points on the proposed forms in our DFT code, 6 runs (264 atoms): 246 to 467 s each on 16 vCPUs (AMD EPYC 9755, Intel Xeon 6975P-C, Intel Xeon Platinum 8488C).", "r²SCAN relaxation in our DFT code, 25 runs (263 to 264 atoms): 14 to 40 s each on one H100.", "relaxations with a learned potential, and not DFT, 6 runs (264 atoms): 11 to 21 s each on one shared H100.", "r²SCAN single point with a search for lower states in our DFT code, 3 runs (264 atoms): 17 to 19 s each on one H100.", "HSE06 relaxation in our DFT code, 2 runs (263 to 526 atoms): 33 to 49 s each on one H200.", "HSE06 single point with a search for lower states in our DFT code (263 atoms): 1,140 s on 32 vCPUs (AMD EPYC).", "HSE06 relaxation in our DFT code, 7 runs (264 to 527 atoms): 22 to 132 s each on one H100.", "HSE06 single point with a search for lower states in our DFT code, 5 runs (264 atoms): 60 to 76 s each on one H100.", "HISS single point with a search for lower states in our DFT code, 3 runs (264 atoms): 76 to 82 s each on one H100.", "HISS single point with a search for lower states in our DFT code (263 atoms): 1,463 s on 32 vCPUs (AMD EPYC).", "TASK single point with a search for lower states in our DFT code, 3 runs (264 atoms): 18 to 20 s each on one H100.", "TASK single point with a search for lower states in our DFT code (263 atoms): 170 s on 32 vCPUs (AMD EPYC)."]}